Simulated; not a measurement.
{"formula": "CaAu4Ge", "space_group": "Pmma", "property": "relaxed structure and formation energy", "method": {"name": "r²SCAN", "program": "dft", "known_error": "On alloys and other crystals with few anions or none in our tests, it missed measured formation enthalpies by 0.05 eV per atom and volumes by 1.5% on average. Its competing phases and elements may have used any of our builds. Put on one zero, their energies agreed within 0.13 meV per atom in nine of ten, but about one magnetic run in fifty ended in another state."}, "notes": ["A learned potential took the relaxation's first steps, and DFT finished it. No distortion of lower symmetry was looked for, except any that an order of spins or orbitals brings, so the crystal may be unstable against one.", "The values with spin–orbit coupling rest on a further run, with no atom moved. All the others leave it out.", "The hull is built from a list of measured and predicted phases of these elements, in the same method. Most of those were relaxed by a learned potential and then loosely by DFT, which in a few left the potential's cell as it was.", "In our tests the cohesive energies of 22 transition metals missed by 0.4 eV per atom on average, and a compound carries its elements' errors in proportion.", "The states at the Fermi level are averaged over about 0.1 eV.", "A label such as Au1 counts that element's sites, in the structure's order.", "The formation energy is relative to fcc Ca, fcc Au and diamond Ge.", "Our list of phases has no other structure of this formula, so none was compared."], "structure": {"cell": {"a": 7.547, "b": 4.003, "c": 7.95}, "sites": [["Ca", "2e", 0.25, 0, 0.4017], ["Au", "2a", 0, 0, 0], ["Au", "2f", 0.25, 0.5, 0.1158], ["Au", "4j", 0.0567, 0.5, 0.6671], ["Ge", "2e", 0.25, 0, 0.7908]], "relaxed_in": "r²SCAN", "before_relaxation": {"source": "a calculated one from the Alexandria database", "space_group": "Pmma", "cell": {"a": 7.759, "b": 3.937, "c": 8.081}, "sites": [["Ca", "2e", 0.25, 0, 0.4051], ["Au", "2a", 0, 0, 0], ["Au", "2f", 0.25, 0.5, 0.1123], ["Au", "4j", 0.0557, 0.5, 0.6656], ["Ge", "2e", 0.25, 0, 0.7952]]}}, "values": {"formation_energy_eV_per_atom": -0.361, "energy_above_hull_meV_per_atom": 79, "cohesive_energy_eV_per_atom": 3.64, "band_gap_eV": 0.0, "states_at_fermi_level_per_eV_per_atom": 0.34, "unenhanced_sommerfeld_coefficient_mJ_per_K2_per_mol_of_atoms": 0.81, "density_g_per_cm3": 12.45, "volume_Å3_per_atom": 20.01, "magnetic_order": "none", "formation_energy_with_spin_orbit_eV_per_atom": -0.36, "band_gap_with_spin_orbit_eV": 0.0, "states_at_fermi_level_with_spin_orbit_per_eV_per_atom": 0.35, "dimensions_of_bonding": 3, "is_polar": false, "nearest_neighbours_Å": {"Au–Ge": 2.52, "Au–Au": 2.79, "Ca–Au": 3.03}, "neighbours": {"Ca": "10 Au (2 at 3.03, 4 at 3.11 and 4 at 3.25 Å) and 1 Ge at 3.09 Å", "Au1": "2 Ge at 2.52 Å (180° apart) and 8 Au (4 at 2.90 and 4 at 3.35 Å)", "Au2": "6 Au (2 at 2.89 and 4 at 2.90 Å), 2 Ca at 3.03 Å and 2 Ge at 3.27 Å", "Au3": "2 Ge at 2.66 Å, 5 Au (3 at 2.79 to 2.92 and 2 at 3.35 Å) and 4 Ca (2 at 3.11 and 2 at 3.25 Å)", "Ge": "8 Au (2 at 2.52, 4 at 2.66 and 2 at 3.27 Å) and 1 Ca at 3.09 Å"}, "lowest_mixture_of_other_formulas": [{"formula": "Ca3Au9Ge2", "space_group": "Pnnm", "share_of_atoms": 0.518, "formation_energy_eV_per_atom": -0.557, "structure_is_from": "the Materials Project"}, {"formula": "CaAu6", "space_group": "C2/c", "share_of_atoms": 0.389, "formation_energy_eV_per_atom": -0.388, "structure_is_from": "OQMD"}, {"formula": "Ge", "share_of_atoms": 0.093}], "energy_above_that_mixture_meV_per_atom": 79}, "notes_on_the_results": {"notes": ["No lower state came from starting with parallel spins."]}, "run_times": {"relaxation_and_ground_state": ["The learned potential PET-MAD, first guess at the structure, which DFT may not use (12 atoms): 15 s on 4 vCPUs (AMD EPYC).", "r²SCAN single point, 4 runs (12 atoms): from 19 s (160 k-points, light settings) to 44 s (160 k-points, spin-polarised, light settings) on 4 vCPUs (Intel Xeon), summing to 2.3 min.", "r²SCAN single point (12 atoms, 400 k-points): 24 s on 16 vCPUs (Intel Xeon).", "r²SCAN relaxation, 2 runs (12 atoms): 21 s (160 k-points, 8 steps) and 31 s (400 k-points, 6 steps) on 16 vCPUs (Intel Xeon).", "r²SCAN single point with band energies (12 atoms, 192 k-points, bands at 184 k-points): 28 s on 16 vCPUs (Intel Xeon).", "r²SCAN single point with density of states (12 atoms, 72 k-points, 576-point k-mesh for the density of states): 11 s on 16 vCPUs (Intel Xeon).", "r²SCAN+SOC single point with density of states (12 atoms, 72 k-points, 576-point k-mesh for the density of states): 59 s on 16 vCPUs (Intel Xeon).", "Together these used 57 vCPU-minutes."]}}